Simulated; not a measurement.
{"formula": "IrS2", "space_group": "Pnma", "property": "relaxed structure and ground state", "method": {"name": "B3LYP", "program": "dft", "in_general": "The crystal is relaxed with density functional theory in a plane-wave PAW code, using B3LYP, a hybrid functional that was fitted to molecules, with a fifth of exact exchange, with spin. DFT starts from a learned potential's guess (PET-MAD or PET-OMat) where that lies near the starting structure, and from the starting structure too where the guess goes far. A few collinear magnetic orders are tried wherever a moment survives, and the relaxation keeps the starting symmetry unless such an order lowers it. All this is at 0 K, for perfectly ordered crystals, without zero-point energy, spin–orbit coupling, a Hubbard U or long-range dispersion forces. Here r²SCAN relaxes each crystal first and searches its magnetic orders. B3LYP then relaxes it again on a coarser k-mesh, and its energy is corrected to the usual mesh by the change that r²SCAN shows between the two. In HSE06, where we tested it, that leaves an error of about 2 meV per atom in an insulator, and up to 20 in a metal. Where both functionals give a crystal no moments and a gap of over 0.15 eV, and r²SCAN shows that the coarser mesh displaces its structure, that is corrected in the same way."}, "values": {"volume_Å3_per_atom": 17.46, "density_g_per_cm3": 8.13, "formation_energy_eV_per_atom": -0.5, "band_gap_eV": 1.63, "least_direct_gap_eV": 1.8, "magnetic_order": "none"}, "structure": {"cell": {"a": 20.16, "b": 3.623, "c": 5.735}, "sites": [["Ir", "4c", 0.0767, 0.25, 0.0753], ["Ir", "4c", 0.3037, 0.25, 0.0542], ["S", "4c", 0.1241, 0.25, 0.4541], ["S", "4c", 0.2651, 0.25, 0.6721], ["S", "4c", 0.3575, 0.25, 0.4379], ["S", "4c", 0.4913, 0.25, 0.7199]], "relaxed_in": "B3LYP", "starting_structure": "a measured one from the Crystallography Open Database", "before_relaxation": {"space_group": "Pnma", "cell": {"a": 19.791, "b": 3.567, "c": 5.624}, "sites": [["Ir", "4c", 0.0769, 0.25, 0.076], ["Ir", "4c", 0.3038, 0.25, 0.0599], ["S", "4c", 0.1247, 0.25, 0.4531], ["S", "4c", 0.2631, 0.25, 0.672], ["S", "4c", 0.3585, 0.25, 0.4388], ["S", "4c", 0.4908, 0.25, 0.727]]}}, "measured": ["Measured at an unlisted temperature: a = 19.791 Å, b = 3.567 Å and c = 5.624 Å (Jobic et al., Journal of Solid State Chemistry 89, 315, 1990; COD 1538595). The relaxed volume is 5.5% larger. In the measured cell, the relaxed fractional coordinates put every atom within 0.05 Å of its measured place."], "notes_on_the_results": {"notes": ["Relaxed IrS₂: space group Pnma, 24 atoms in the primitive cell, 17.46 Å³ per atom, 8.13 g/cm³", "Neighbours: Ir1 has 6 S at 2.37 to 2.42 Å [IrS₆ octahedron, angles 81 to 100°]. Ir2 has 6 S at 2.33 to 2.45 Å [IrS₆ octahedron, angles 81 to 99°]. S1 has 3 Ir (1 at 2.37 and 2 at 2.39 Å). S2 has 1 S at 2.30 Å and 3 Ir (1 at 2.33 and 2 at 2.38 Å). S3 has 1 S at 2.30 Å and 3 Ir (2 at 2.38 and 1 at 2.45 Å). S4 has 3 Ir (1 at 2.41 and 2 at 2.42 Å). The shortest Ir–Ir distance is 3.62 Å.", "Formation energy: −0.500 eV per atom, from fcc Ir (space group Fm-3m) and orthorhombic S₈ (space group Fddd).", "Magnetism: no moments. No lower state with moments came from a search in r²SCAN, or from a start with high spins in B3LYP.", "r²SCAN had relaxed the crystal to 16.83 Å³ per atom.", "Band gap (B3LYP): 1.63 eV, indirect, from a point near k = (0, 0.15, 0.17) to the zone-boundary point k = (0, 0.5, 0.5). The least direct gap is 1.80 eV, at Γ. On this structure r²SCAN's gap is 0.65 eV, and its least direct gap is 0.87 eV. Here k is in the reciprocal axes of the conventional cell."]}, "run_times": {"this_calculation": ["r²SCAN single point, 2 runs (24 atoms, 24 k-points): 16 s and 72 s (spin-polarised) on 4 vCPUs (Intel Xeon).", "r²SCAN single point, 3 runs (24 atoms): from 11 s (128 k-points) to 16 s (96 k-points) on 16 vCPUs, summing to 38 s.", "r²SCAN relaxation (24 atoms, 48 k-points, 10 steps): 75 s on 16 vCPUs (AMD EPYC).", "B3LYP single point, 4 runs (24 atoms, 24 k-points): from 89 s to 12 min (spin-polarised) on 16 vCPUs, summing to 25 min.", "B3LYP single point (24 atoms, 42 k-points): 4.0 min on 32 vCPUs (Intel Xeon).", "PBEsol+U single point (24 atoms, 12 k-points, spin-polarised): 36 s on 4 vCPUs (Intel Xeon).", "B3LYP relaxation (24 atoms, 24 k-points, 8 steps): 9.6 min on 16 vCPUs (AMD EPYC).", "r²SCAN single point with band energies, 2 runs (24 atoms, 56 k-points): 11 s (bands at 25 k-points) and 19 s (bands at 81 k-points) on 16 vCPUs (AMD EPYC).", "B3LYP single point with band energies (24 atoms, 42 k-points, bands at 3 k-points): 2.4 min on 32 vCPUs (AMD EPYC).", "Together these used 13 vCPU-hours."]}}